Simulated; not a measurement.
{"material": "amorphous Al₂O₃", "defect": "O vacancy", "method": "These results are calculated by density functional theory, in the hybrid HSE06 unless a key names another functional. The film is modelled by 6 periodic cells, with no surface, which were chosen from 8 for a low energy and a wide gap. First the learned potential PET-MAD-S 1.6 quenched them from the melt at about 60 K/ps, with springs to keep hot anions from pairing. r²SCAN then aged each by keeping whichever of over 100 local disturbances lowered it, and r²SCAN+rVV10 relaxed it to zero stress. Plain r²SCAN then relaxed its atoms once more. Each site is a random O atom of a cell. The film only relaxes about the defect, and isn't melted or annealed with it. The search can move the defect by a bond or more, and to another place at each charge. Our plane-wave PAW DFT code relaxed each charge at fixed volume and spin, first in r²SCAN (500 eV) from distorted starts and from the neighbouring charges' structures, and then in HSE06 (450 eV) from the best of those, at the k-point (¼, ¼, ¼), with Γ too for the band edges. Spin–orbit coupling and zero-point motion are left out. Charged cells have Kumagai and Oba's correction, and vertical levels that of Gake et al., both in our own code, with the film's dielectric constants from perturbation theory in r²SCAN, at Γ in one to three of its cells.", "known_error": "In our tests, mostly on vacancies, H and main-group guests in oxides and nitrides, a site's thermodynamic level in HSE06 moved by 0.05 eV in VASP at the same structures (root mean square), by 0.2 in a cell four times as large, and by 0.2 with 60% more starts, which moved a mean of six sites by 0.1. Most hardly moved, and a few by 1 eV or more. Those starts moved HSE06's vertical levels by 0.4 eV, and formation energies in both HSE06 and r²SCAN by 0.2, apart from two sites in Si₃N₄. Where we compared them, HSE06's gaps of such cells lay from about 1.5 eV under measured ones (SiO₂ and AlN) to about 1 over (Nb₂O₅), so whether a level near an edge is in a real film's gap isn't settled.", "check_against_measurements": "In HSE06, eleven vertical levels in amorphous oxides were 0.9 eV from measured absorption, photoemission and detrapping energies (root mean square), which misses our bar of 0.6, though an absorption also has the attraction that these leave out. The error in a change was 1.2 eV, against 2.1 for predicting none. HSE06's thermodynamic levels in two silicate glasses failed against redox potentials in melts: under 80% of pairs were in order, and changes were worse than predicting none. A melt compensates each charge and these cells don't, and the errors follow the defect's charge, by about 1 eV for each unit.", "definitions": "A level is the Fermi level at which two relaxed charges are equal in energy, whatever barrier lies between them. A vertical level keeps the atoms of its first charge, and has no attraction between electron and hole. Each method's edges are its own highest filled and lowest empty levels of the same cell with nothing added. They can be tail states, and they and the film's own traps can lie on the miscoordinated atoms that a fast quench leaves. U is the level at which a charge gains an electron less that at which it loses one. It is given only at sites where every carrier is on or beside the defect, so its mean needn't be the difference of the mean levels. A carrier counts as spread if under about half of it lies in a sphere of 15 atoms' volume. So small a cell can't hold a shallow, hydrogen-like state. A state with no unpaired electron is spin-restricted. Each method has its own state of each charge, which is the lowest that it found, except that one with a spread carrier has to be 0.7 eV lower to count, and one with a carrier trapped elsewhere 0.5 eV. Charges that weren't tried can be lower, as the film itself can trap further carriers. A bond is any contact within 0.45 Å of the covalent radii's sum that no third atom bridges at over 80°. Formation energies have the Fermi level at the method's own valence edge, and exchange atoms with O₂ molecules. They leave out what the glass itself gained, where undoing the defect shows a gain. That as first relaxed is of the vacancy where it was made, with no search. An atom's spin or share is that in its Voronoi cell.", "charges_tried": ["+2", "+1", "0", "−1", "−2"], "site": "8 of 12", "place_angstrom": [6.83, 9.94, 0.89], "bonds_of_the_O_that_was_there_in_r2scan": "Al at 1.83, Al at 1.84, Al at 1.84, Al at 2.32 Å", "the_host_cells_atoms_by_number_of_bonds_in_r2scan": {"Al": {"4": 15, "5": 23, "6": 6}, "O": {"3": 53, "4": 13}}, "structure_before_relaxing_made_from_the_r2scan_host": {"lattice_angstrom": [[10.613, 0.201, -0.081], [0.205, 10.437, 0.081], [-0.082, 0.079, 10.507]], "positions_angstrom": {"Al1": [0.09, 1.56, 0.84], "Al2": [10.36, 4.73, 2.03], "Al3": [6.08, 9.12, 5.41], "Al4": [9.08, 7.19, 0.72], "Al5": [10.92, 10.19, 6.19], "Al6": [1.1, 4.56, 4.69], "Al7": [6.62, 8.23, 0.24], "Al8": [9.06, 8.56, 5.36], "Al9": [1.17, 6.33, 0.69], "Al10": [4.14, 3.89, 6.07], "Al11": [7.08, 5.2, 1.77], "Al12": [8.58, 2.74, 2.85], "Al13": [2.58, 0.48, 10.49], "Al14": [9.51, 4.34, 10.03], "Al15": [2.22, 7.5, 3.26], "Al16": [2.23, 0.08, 2.8], "Al17": [2.49, 2.92, 2.47], "Al18": [5.13, 1.25, 6.06], "Al19": [7.21, 7.86, 8.08], "Al20": [0.53, 5.56, 7.91], "Al21": [8.42, 10.6, 7.16], "Al22": [1.73, 3.21, 9.79], "Al23": [7.7, 0.56, 4.2], "Al24": [4.94, 3.39, 0.65], "Al25": [4.23, 6.46, 1.15], "Al26": [4.42, 6.78, 4.52], "Al27": [8.57, 10.39, 1.24], "Al28": [3.4, 0.84, 7.99], "Al29": [3.11, 9.39, 5.75], "Al30": [7.22, 7.48, 3.51], "Al31": [3.38, 5.25, 9.05], "Al32": [4.31, 8.61, 8.99], "Al33": [5.32, 0.55, 1.58], "Al34": [9.28, 2.84, 5.79], "Al35": [1.35, 7.0, 5.89], "Al36": [0.6, 8.96, 0.97], "Al37": [8.89, 1.88, 8.99], "Al38": [0.77, 8.59, 8.83], "Al39": [8.07, 4.79, 7.88], "Al40": [5.87, 0.5, 9.29], "Al41": [1.98, 2.05, 5.36], "Al42": [5.67, 2.74, 3.42], "Al43": [5.21, 6.2, 7.2], "Al44": [8.29, 5.3, 4.63], "O45": [8.32, 8.74, 7.01], "O46": [2.55, 9.13, 3.89], "O47": [5.61, 7.96, 4.1], "O48": [4.9, 7.86, 0.37], "O49": [7.68, 9.16, 4.2], "O50": [2.32, 1.61, 3.64], "O51": [1.3, 4.11, 2.92], "O52": [4.42, 4.56, 7.69], "O53": [2.65, 3.84, 5.13], "O54": [8.09, 3.51, 9.12], "O55": [4.93, 5.49, 5.53], "O56": [3.56, 0.18, 1.6], "O57": [6.92, 5.65, 3.52], "O58": [7.93, 7.68, 9.81], "O59": [6.89, 6.04, 7.9], "O60": [4.64, 10.19, 5.4], "O61": [0.76, 0.08, 1.77], "O62": [8.58, 7.0, 4.72], "O63": [9.1, 1.82, 7.19], "O64": [3.36, 1.94, 6.51], "O65": [9.35, 4.43, 3.54], "O66": [7.57, 0.63, 8.7], "O67": [8.4, 4.39, 6.17], "O68": [5.33, 2.82, 5.15], "O69": [6.1, 9.01, 8.99], "O70": [10.71, 7.76, 10.08], "O71": [4.14, 6.87, 8.51], "O72": [3.13, 7.54, 5.64], "O73": [3.75, 6.57, 2.88], "O74": [10.49, 2.8, 9.6], "O75": [10.85, 8.54, 5.49], "O76": [1.85, 2.16, 0.93], "O77": [9.48, 8.92, 1.32], "O78": [8.15, 2.31, 4.53], "O79": [1.4, 6.33, 4.22], "O80": [1.78, 4.55, 8.55], "O81": [2.77, 6.14, 10.64], "O82": [0.5, 5.4, 6.19], "O83": [0.35, 2.83, 5.37], "O84": [1.73, 7.82, 1.67], "O85": [5.88, 7.9, 6.69], "O86": [1.59, 0.27, 5.76], "O87": [7.36, 7.29, 1.71], "O88": [10.36, 6.49, 1.81], "O89": [0.6, 4.6, 0.35], "O90": [8.48, 0.91, 2.59], "O91": [5.16, 1.19, 7.84], "O92": [9.6, 5.42, 8.55], "O93": [9.32, 0.88, 0.03], "O94": [9.36, 10.47, 5.44], "O95": [4.26, 3.12, 2.33], "O96": [1.21, 7.22, 7.77], "O97": [6.96, 3.41, 2.33], "O98": [9.81, 3.02, 1.61], "O99": [6.74, 0.37, 5.86], "O100": [2.28, 1.61, 9.1], "O101": [5.49, 5.13, 0.93], "O102": [5.94, 1.0, 3.18], "O103": [5.6, 1.76, 0.26], "O104": [8.56, 5.19, 0.74], "O105": [3.3, 9.5, 7.62], "O106": [3.5, 3.78, 10.14], "O107": [4.25, 10.33, 9.73], "O108": [1.6, 9.6, 10.1], "O109": [10.49, 9.99, 7.86]}}, "gap_in_hse06_ev": 5.55, "gap_in_r2scan_ev": 4.45, "levels": [{"charges": "+2/+1", "above_valence_edge_in_hse06_ev": 3.91, "below_conduction_edge_in_hse06_ev": 1.64, "above_valence_edge_in_r2scan_ev": 2.97}, {"charges": "+1/0", "above_valence_edge_in_hse06_ev": 2.98, "below_conduction_edge_in_hse06_ev": 2.57, "above_valence_edge_in_r2scan_ev": 2.17}, {"charges": "0/−1", "above_valence_edge_in_hse06_ev": 5.61, "below_conduction_edge_in_hse06_ev": -0.06, "above_valence_edge_in_r2scan_ev": 4.7, "notes_on_hse06": ["Here it lies above the conduction edge, so charge −1 is at best metastable."]}, {"charges": "−1/−2", "above_valence_edge_in_hse06_ev": 5.93, "below_conduction_edge_in_hse06_ev": -0.38, "above_valence_edge_in_r2scan_ev": 5.16, "notes_on_hse06": ["Here it lies above the conduction edge, so charge −2 is at best metastable."]}, {"charges": "+2/0", "above_valence_edge_in_hse06_ev": 3.44, "below_conduction_edge_in_hse06_ev": 2.11, "above_valence_edge_in_r2scan_ev": 2.57}], "vertical_levels": [{"from_charge": "+1", "to_charge": "+2", "above_valence_edge_in_hse06_ev": 0.69, "below_conduction_edge_in_hse06_ev": 4.87}, {"from_charge": "+1", "to_charge": "0", "above_valence_edge_in_hse06_ev": 4.73, "below_conduction_edge_in_hse06_ev": 0.83}, {"from_charge": "0", "to_charge": "+1", "above_valence_edge_in_hse06_ev": 1.01, "below_conduction_edge_in_hse06_ev": 4.55}, {"from_charge": "−1", "to_charge": "0", "above_valence_edge_in_hse06_ev": 3.79, "below_conduction_edge_in_hse06_ev": 1.76}, {"from_charge": "−2", "to_charge": "−1", "above_valence_edge_in_hse06_ev": 4.66, "below_conduction_edge_in_hse06_ev": 0.89}], "u_by_charge_in_hse06_ev": {"+1": -0.93, "0": 2.63, "−1": 0.32}, "neutral_formation_energy_as_first_relaxed_in_hse06_ev": 6.87, "neutral_formation_energy_as_first_relaxed_in_r2scan_ev": 7.15, "states_in_hse06": [{"charge": "+2", "unpaired_electrons": 0, "lowest_of_the_charges_tried_at_fermi_levels": "below 3.44 eV", "formation_energy_in_hse06_ev": -0.52, "formation_energy_in_r2scan_ev": 1.53, "correction_included_in_hse06_ev": 0.58, "O_atoms_that_moved_over_1.2_angstrom_and_may_have_moved_the_defect": 2, "unpaired_electrons_tried_in_either_method": [0], "starts": {"HSE06": 1, "r²SCAN": 12}, "largest_force_ev_per_angstrom": 0.019, "relaxed_positions_of_atoms_that_moved_over_0.15_angstrom": {"Al1": [0.02, 1.34, 0.89], "Al2": [10.38, 4.58, 2.0], "Al4": [9.12, 6.97, 0.59], "Al11": [7.04, 4.92, 1.66], "Al13": [2.64, 0.35, 10.4], "Al25": [4.32, 6.37, 1.27], "Al27": [8.45, 10.02, 1.5], "Al30": [7.31, 7.64, 3.39], "Al32": [4.46, 8.68, 8.38], "Al36": [0.68, 9.07, 0.9], "Al37": [8.71, 2.04, 8.74], "Al39": [8.08, 4.87, 7.72], "Al44": [8.31, 5.37, 4.44], "O47": [5.71, 7.87, 4.22], "O48": [5.48, 7.62, 1.13], "O54": [7.96, 3.61, 8.96], "O57": [7.11, 5.87, 3.12], "O59": [6.88, 6.11, 7.76], "O61": [0.91, 0.03, 1.85], "O63": [9.06, 1.88, 7.05], "O67": [8.4, 4.48, 6.02], "O70": [10.57, 7.84, 10.21], "O74": [10.13, 2.5, 9.71], "O77": [6.8, 10.05, 0.77], "O85": [5.62, 8.08, 6.88], "O87": [8.2, 8.19, 1.77], "O88": [10.34, 6.36, 1.75], "O89": [0.53, 4.48, 0.28], "O93": [9.62, -0.11, 0.41], "O98": [9.76, 2.85, 1.61], "O101": [5.48, 4.98, 0.86], "O105": [3.24, 9.61, 7.45], "O107": [4.25, 10.21, 9.59]}}, {"charge": "+1", "unpaired_electrons": 1, "carriers": "on or beside the defect", "formation_energy_in_hse06_ev": 3.39, "formation_energy_in_r2scan_ev": 4.51, "correction_included_in_hse06_ev": 0.09, "O_atoms_that_moved_over_1.2_angstrom_and_may_have_moved_the_defect": 1, "atoms_with_most_spin": [{"atom": "Al27", "spin": 0.34, "from_where_the_vacancy_was_made_angstrom": 1.9, "bonds": "O at 1.73, O at 1.75, O at 1.82 Å"}, {"atom": "Al36", "spin": 0.28, "from_where_the_vacancy_was_made_angstrom": 4.5, "bonds": "O at 1.74, O at 1.80, O at 1.80, O at 1.93 Å"}], "unpaired_electrons_tried_in_either_method": [1], "starts": {"HSE06": 1, "r²SCAN": 22}, "largest_force_ev_per_angstrom": 0.034, "relaxed_positions_of_atoms_that_moved_over_0.15_angstrom": {"Al4": [9.07, 7.01, 0.69], "Al11": [7.04, 4.95, 1.74], "Al13": [2.67, 0.25, 10.39], "Al29": [3.09, 9.45, 5.62], "Al32": [4.49, 8.64, 8.39], "O47": [5.7, 7.89, 4.22], "O48": [5.24, 7.76, 0.93], "O57": [7.01, 5.75, 3.3], "O70": [10.59, 7.85, 10.23], "O77": [6.89, 10.06, 0.76], "O85": [5.64, 8.04, 6.88], "O87": [7.86, 7.86, 1.77], "O105": [3.26, 9.56, 7.45], "O107": [4.28, 10.15, 9.58]}}, {"charge": "0", "unpaired_electrons": 0, "carriers": "on or beside the defect", "lowest_of_the_charges_tried_at_fermi_levels": "above 3.44 eV", "formation_energy_in_hse06_ev": 6.37, "formation_energy_in_r2scan_ev": 6.68, "O_atoms_that_moved_over_1.2_angstrom_and_may_have_moved_the_defect": 1, "shortest_new_or_shortened_unbridged_contacts_between_the_films_cations": ["Al24–Al33 at 2.73 Å"], "other_minima": [{"uncorrected_energy_over_this_in_hse06_ev": 0.5, "unpaired_electrons": 0}], "unpaired_electrons_tried_in_either_method": [0, 2], "starts": {"HSE06": 2, "r²SCAN": 35}, "largest_force_ev_per_angstrom": 0.024, "relaxed_positions_of_atoms_that_moved_over_0.15_angstrom": {"Al33": [5.28, 0.75, 1.49], "Al40": [5.95, 0.28, 9.16], "O95": [4.19, 3.26, 2.47], "O103": [6.58, -0.34, 0.61]}}, {"charge": "−1", "unpaired_electrons": 1, "carriers": "on or beside the defect", "formation_energy_in_hse06_ev": 11.97, "formation_energy_in_r2scan_ev": 11.38, "correction_included_in_hse06_ev": 0.25, "shortest_new_or_shortened_unbridged_contacts_between_the_films_cations": ["Al7–Al27 at 2.70 Å", "Al7–Al33 at 2.87 Å"], "atoms_with_most_spin": [{"atom": "Al33", "spin": 0.35, "from_where_the_vacancy_was_made_angstrom": 1.7, "bonds": "O at 1.84, O at 1.84, O at 1.92, Al at 2.87 Å"}, {"atom": "Al27", "spin": 0.22, "from_where_the_vacancy_was_made_angstrom": 1.7, "bonds": "O at 1.75, O at 1.78, O at 1.78, Al at 2.70 Å"}, {"atom": "Al7", "spin": 0.11, "from_where_the_vacancy_was_made_angstrom": 1.6, "bonds": "O at 1.79, O at 1.88, O at 1.96, O at 2.00, Al at 2.70, Al at 2.87 Å"}], "unpaired_electrons_tried_in_either_method": [1], "starts": {"HSE06": 1, "r²SCAN": 32}, "largest_force_ev_per_angstrom": 0.028, "relaxed_positions_of_atoms_that_moved_over_0.15_angstrom": {"Al7": [6.62, 8.43, 0.37], "Al12": [8.44, 2.48, 2.65], "Al27": [8.46, 10.29, 1.03], "Al33": [5.31, 0.26, 1.64], "Al44": [8.45, 5.32, 4.66], "O57": [7.11, 5.56, 3.51], "O65": [9.78, 4.7, 3.77], "O78": [8.22, 2.3, 4.39], "O90": [8.36, 0.74, 2.48], "O98": [9.83, 3.0, 1.76], "O103": [5.63, 1.62, 0.32]}}, {"charge": "−2", "unpaired_electrons": 0, "carriers": "on or beside the defect", "formation_energy_in_hse06_ev": 17.91, "formation_energy_in_r2scan_ev": 16.53, "correction_included_in_hse06_ev": 0.96, "shortest_new_or_shortened_unbridged_contacts_between_the_films_cations": ["Al7–Al27 at 2.63 Å", "Al7–Al33 at 2.68 Å"], "unpaired_electrons_tried_in_either_method": [0], "starts": {"HSE06": 1, "r²SCAN": 19}, "largest_force_ev_per_angstrom": 0.017, "relaxed_positions_of_atoms_that_moved_over_0.15_angstrom": {"Al7": [6.56, 8.5, 0.43], "Al12": [8.4, 2.46, 2.6], "Al27": [8.42, 10.31, 0.88], "Al33": [5.26, 0.08, 1.74], "Al44": [8.44, 5.32, 4.63], "O47": [5.63, 7.84, 4.21], "O48": [4.94, 7.73, 0.22], "O56": [3.4, 0.25, 1.62], "O57": [7.08, 5.56, 3.51], "O65": [9.78, 4.71, 3.76], "O66": [7.6, 0.76, 8.57], "O78": [8.24, 2.28, 4.35], "O90": [8.31, 0.72, 2.4], "O103": [5.59, 1.61, 0.33]}}]}